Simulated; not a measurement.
{"subject": "Diffusion of one Ti adatom on Ti(0001) under 3% of biaxial tension", "series": ["Adatoms on Ti(0001) under 3% of biaxial tension, in which the adatom changes", "Ti adatoms on Ti(0001), under strain, in which the biaxial strain changes"], "substrate": "The cell has Ti₆₄ and one adatom, in 11.95 × 11.95 Å at 60°, and is 22.2 Å high. It was cut from the hcp crystal (a = 2.901 Å in PBEsol, and r²SCAN+rVV10's c/a of 1.580), with close-packed rows along x, and its lowest 32 atoms are held. In PBEsol the slab's moments of over 0.3 μB are of both signs. The clean slab was relaxed in each semilocal method, also from one random shake, which found nothing lower by over 0.02 eV. No other reconstruction was tried, whatever the real face does.", "method": {"PBEsol": "Plane-wave PAW in the DFT code, with a cutoff of 420 eV (the middle of a smooth one), 3 × 3 k-points centred on Γ, Gaussian smearing of 0.15 eV extrapolated to zero, and a dipole correction. Spin is collinear, with a free moment. Each site and saddle is converged to 0.03 eV/Å on DFT's own forces, and each saddle's DFT curvature along its path is negative or nearly zero, unless a doubt says otherwise. Forces had an SCF tolerance of 1e-6 eV an atom, which is looser than the default. Each energy had the default, and the program's search for lower electronic states. In a magnetic slab that search keeps the order of the slab's moments.", "r²SCAN+rVV10": "Converged in the same way at its own lattice constant (+0.9%), with a cutoff of 450 eV. Its points began at PBEsol's, and it had no search of its own for other sites or paths.", "RPBE": "Converged in the same way at its own lattice constant (+2.3%), with a cutoff of 420 eV. Its points began at PBEsol's, and it had no search of its own for other sites or paths.", "search": "The learned potential PET-MAD-S v1.6.0, corrected to this case's 13 PBEsol points, proposed the structures. From 6 unlike places it found 1 site and traced 2 paths between sites, and 5 exchanges with one surface atom, of which DFT followed the lowest if it came within about 0.6 eV of the hops. Every energy here is DFT's, but which sites a saddle joins, and the stability of each point in other directions, rest on that corrected potential.", "left_out": "The energies have no zero-point or thermal part, and no spin–orbit coupling. The cell is neutral, and the surface has no defects but those named."}, "known_errors": ["No measurement on a strained, capped, alloyed or partly covered metal was compared. Against 87 measured barriers on flat faces, mostly of metals, r²SCAN+rVV10's median error is 26% (0.08 eV), more often too high than too low, which misses our mark of 20%. Between cases that share an adatom or a substrate and differ by over 0.1 eV, it has the right order in 169 of 186 pairs, with a mean error of 47% of the mean difference. The measurements have errors too, and those of different laboratories sometimes differ severalfold. On the 67 that all three have, the median errors are 25% in r²SCAN+rVV10, 26% in PBEsol and 19% in RPBE.", "Against 26 measured adsorption energies of metal atoms, nearly all on metals, r²SCAN+rVV10's median error is 26% (0.53 eV; always guessing the measured median gives 15%), and it binds too strongly in 21. That misses our mark of 10%.", "A harder search from other starts, begun on another potential, was made for 24 random cases of this sort. It changed none of 31 barriers by over 0.03 eV, and 2 more had a value in only one of the searches. Rearranged structures are only met by chance, and it met one over 0.1 eV below the usual search's lowest in 1 of those cases. In one its lowest site was 1.6 eV (20%) higher.", "In 15 random cases on flat metals, two more layers with a finer k-mesh and more vacuum changed barriers by a mean of 0.01 eV (2% of their mean size) and at most 0.03 eV, and adsorption energies by a mean of 0.04 eV (1% or less of their mean size) and at most 0.14 eV. In 1 case the larger cell gave no barrier. In one more the two cells' lowest sites were unlike structures, 2.8 eV apart.", "In 11 random cases on flat metals, a wider cell changed barriers by a mean of 0.01 eV (3% of their mean size) and at most 0.07 eV, and adsorption energies by a mean of 0.04 eV (1% of their mean size) and at most 0.11 eV. In one more the two cells' lowest sites were unlike structures, 1.1 eV apart."], "meanings": "An adsorption energy is from the clean slab and the free atom, and is negative where the atom binds. A barrier for hopping is the highest saddle on the lowest route that was found from the adatom's lowest site to a copy of it, less that site's energy. A structure counts as rearranged, and not as a site, if an atom of the slab has left its place, or if the adatom lies over 2 Å below where it would touch the slab from above (by covalent radii).", "energies_eV": {"barrier for hopping, in the easiest direction": {"PBEsol": 0.069, "r²SCAN+rVV10": 0.236, "RPBE": 0.048}, "adsorption energy": {"PBEsol": -4.919, "r²SCAN+rVV10": -3.995, "RPBE": -3.947}}, "agreement_between_methods": ["The barrier for hopping spans 0.188 eV among these 3 methods, or 160% of their mean size.", "The adsorption energy spans 0.972 eV among these 3 methods, or 23% of their mean size.", "They agree on the sign of each energy that more than one of them gives."], "rates_per_second": {"about": "At 25, 100, 250 and 400 °C, for crossing one copy of that saddle from the site that its barrier counts from, by transition-state theory with no tunnelling or recrossing. Every method takes PBEsol's prefactors, which treat the adatom alone, on a held slab, as a quantum harmonic oscillator. The prefactors haven't been checked against measurements, and an error of 0.1 eV in a barrier changes a rate 49-fold at 25 °C and 5.6-fold at 400 °C.", "hopping, in the easiest direction": {"prefactor": "1.3e12, 1.3e12, 1.3e12, 1.3e12 (from vibrations of 1.6, 2.0 and 6.1 THz at the site, and 2.4 and 6.1 THz across the saddle)", "note": "The barrier is under 3 kT from 25 °C in PBEsol and RPBE. The motion is then no longer by separate hops, and the rate is only a scale.", "PBEsol": "9.2e10, 1.6e11, 2.9e11, 4.1e11", "r²SCAN+rVV10": "1.4e8, 8.7e8, 7.2e9, 2.3e10", "RPBE": "2.1e11, 3.0e11, 4.6e11, 5.9e11", "fastest_over_slowest": "1.5e3, 3.5e2, 65, 26"}}, "routes_in_PBEsol": {"barrier for hopping, in the easiest direction": "Routes of this height span the whole plane. On the corrected potential one of them has 2 moves, of 0.9 and 2.1 Å, and advances by (-1.5, -2.6) Å."}, "sites_and_saddles_in_PBEsol": {"lowest site": {"place": "0.5 Å from the site atop an atom", "nearest_neighbours_A": "1 Ti at 2.23", "height_over_the_clean_slab's_outermost_atom_A": 1.78, "most_displaced_atom_of_the_slab": "Ti, by 0.38 Å", "adatom's_Hirshfeld_moment_muB_along_the_top_layer's": 1.22, "change_in_the_work_function_eV": -0.38, "atoms_around_the_adatom_A": "Ti 0.00 0.00 0.00; Ti 0.00 -0.53 -2.17; Ti -1.42 1.98 -1.74; Ti 1.42 1.98 -1.74; Ti -2.81 -0.43 -1.69; Ti 2.82 -0.43 -1.69; Ti -1.43 -3.05 -1.70; Ti 1.44 -3.05 -1.70"}, "saddle of the hop": {"energy_over_the_lowest_site_eV": 0.069, "place": "a bridge", "nearest_neighbours_A": "2 Ti at 2.51, 1 Ti at 2.94", "height_over_the_clean_slab's_outermost_atom_A": 1.82, "most_displaced_atom_of_the_slab": "Ti, by 0.21 Å", "adatom's_Hirshfeld_moment_muB_along_the_top_layer's": -1.05, "change_in_the_work_function_eV": -0.36, "adatom's_rough_share_of_the_motion_along_the_path": 0.8, "atoms_around_the_adatom_A": "Ti 0.00 0.00 0.00; Ti -0.67 -1.33 -2.02; Ti 0.82 1.25 -2.01; Ti -2.03 1.17 -1.79; Ti 2.14 -1.23 -1.75; Ti -3.58 -1.27 -1.75; Ti -0.69 3.74 -1.75; Ti 0.85 -0.49 -4.07"}}, "clean_surface": {"work_function_eV": {"PBEsol": 4.32, "r²SCAN+rVV10": 3.99, "RPBE": 3.9}, "top_layer's_d_band_centre_from_the_Fermi_level_eV": {"PBEsol": {"Ti": 1.0}}, "largest_Hirshfeld_moment_of_an_atom_muB": {"PBEsol": 0.96, "r²SCAN+rVV10": 1.79, "RPBE": 1.29}}, "free_atom": {"moment_muB": {"PBEsol": 4.0, "r²SCAN+rVV10": 4.0, "RPBE": 3.7}, "note": "Each is that method's lowest state, while the real atom has 2 unpaired electrons (by ASE's table)."}, "run_times": ["r²SCAN+rVV10 relaxation of a bulk metal in the DFT code (2 atoms): 12 s on 8 vCPUs (AMD EPYC).", "r²SCAN+rVV10 relaxation of a clean slab (64 atoms): 1,279 s on 16 vCPUs (AMD EPYC).", "PBEsol relaxation of a bulk metal in the DFT code (2 atoms): 9 s on 8 vCPUs (AMD EPYC).", "PBEsol relaxation of a clean slab, 2 runs (64 atoms): 198 to 761 s each on 16 vCPUs (Intel Xeon).", "search for sites and paths on the learned potential PET-MAD-S v1.6.0 (65 atoms): 394 s on 8 vCPUs (AMD EPYC).", "PBEsol single points that steer the search in the DFT code, 3 runs (65 atoms): 460 to 1,022 s each on 16 vCPUs (AMD EPYC 9755, Intel Xeon).", "search for sites and paths on the learned potential PET-MAD-S v1.6.0, corrected to the DFT points so far, 3 runs (65 atoms): 113 to 536 s each on 8 vCPUs (AMD EPYC, Intel Xeon).", "PBEsol points that settle a minimum, and its search for lower states, in the DFT code (65 atoms): 609 s on 16 vCPUs (AMD EPYC).", "PBEsol points that settle a saddle, and its search for lower states, in the DFT code, 2 runs (65 atoms): 797 to 1,487 s each on 16 vCPUs (AMD EPYC, Intel Xeon).", "PBEsol single point of a clean slab, with the search for lower states, in the DFT code (64 atoms): 984 s on 16 vCPUs (AMD EPYC 9755).", "PBEsol states of a free atom in the DFT code (1 atoms): 24 s on 8 vCPUs (AMD EPYC).", "PBEsol single points for the adatom's vibrations in the DFT code, 2 runs (65 atoms): 346 to 509 s each on 16 vCPUs (AMD EPYC, Intel Xeon).", "r²SCAN+rVV10 single point of a clean slab, with the search for lower states, in the DFT code (64 atoms): 463 s on 16 vCPUs (AMD EPYC).", "r²SCAN+rVV10 states of a free atom in the DFT code (1 atoms): 146 s on 8 vCPUs (AMD EPYC).", "r²SCAN+rVV10 points that settle a minimum, and its search for lower states, in the DFT code (65 atoms): 2,757 s on 16 vCPUs (Intel Xeon).", "r²SCAN+rVV10 points that settle a saddle, and its search for lower states, in the DFT code, 2 runs (65 atoms): 1,418 to 2,067 s each on 16 vCPUs (AMD EPYC, Intel Xeon).", "RPBE relaxation of a bulk metal in the DFT code (2 atoms): 9 s on 8 vCPUs (AMD EPYC).", "RPBE relaxation of a clean slab, 2 runs (64 atoms): 195 to 349 s each on 16 vCPUs (AMD EPYC, AMD EPYC 9755).", "RPBE single point of a clean slab, with the search for lower states, in the DFT code (64 atoms): 366 s on 16 vCPUs (AMD EPYC).", "RPBE states of a free atom in the DFT code (1 atoms): 65 s on 8 vCPUs (AMD EPYC).", "RPBE points that settle a minimum, and its search for lower states, in the DFT code (65 atoms): 1,367 s on 16 vCPUs (Intel Xeon).", "RPBE points that settle a saddle, and its search for lower states, in the DFT code, 2 runs (65 atoms): 436 to 464 s each on 16 vCPUs (AMD EPYC)."]}